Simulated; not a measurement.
{"formula": "Ag2CrO4", "space_group": "Pnma", "property": "relaxed structure and ground state", "method": {"name": "r²SCAN", "program": "ABINIT 10.8.3", "in_general": "The crystal is relaxed with density functional theory in ABINIT, a plane-wave PAW code, using r²SCAN, a meta-GGA functional, with spin. DFT starts from a learned potential's guess (PET-MAD or PET-OMat) where that lies near the starting structure, and from the starting structure too where the guess goes far. A few collinear magnetic orders are tried wherever a moment survives, and the relaxation keeps the starting symmetry unless such an order lowers it. All this is at 0 K, for perfectly ordered crystals, without zero-point energy, spin–orbit coupling, a Hubbard U or long-range dispersion forces. ABINIT's PAW files are the JTH set, which was made with PBE.", "caveats": ["With this program's PAW files, the formation energies of some oxides, nitrides and fluorides lay 0.04 to 0.07 eV per atom from another program's in tests."]}, "values": {"volume_Å3_per_atom": 13.65, "density_g_per_cm3": 5.77, "formation_energy_eV_per_atom": -1.153, "band_gap_eV": 1.41, "least_direct_gap_eV": 1.5, "magnetic_order": "none"}, "structure": {"cell": {"a": 10.002, "b": 6.94, "c": 5.505}, "sites": [["Ag", "4a", 0, 0, 0], ["Ag", "4c", 0.1351, 0.25, 0.5098], ["Cr", "4c", 0.3174, 0.25, 0.0231], ["O", "4c", 0.1528, 0.25, 0.0795], ["O", "4c", 0.3495, 0.25, 0.7293], ["O", "8d", 0.115, 0.5564, 0.6489]], "relaxed_in": "r²SCAN", "starting_structure": "a measured one from the Crystallography Open Database", "before_relaxation": {"space_group": "Pnma", "cell": {"a": 10.063, "b": 7.029, "c": 5.54}, "sites": [["Ag", "4a", 0, 0, 0], ["Ag", "4c", 0.134, 0.25, 0.4967], ["Cr", "4c", 0.3161, 0.25, 0.0161], ["O", "4c", 0.1506, 0.25, 0.0677], ["O", "4c", 0.3502, 0.25, 0.7211], ["O", "8d", 0.1155, 0.5647, 0.6417]]}}, "measured": ["Measured at an unlisted temperature: a = 10.063 Å, b = 7.029 Å and c = 5.540 Å (Hackert and Jacobson, Journal of Solid State Chemistry, 1971; COD 1509782). The relaxed volume is 2.5% smaller. In the measured cell, the relaxed fractional coordinates put every atom within 0.08 Å of its measured place."], "notes_on_the_results": {"notes": ["Relaxed Ag₂CrO₄: space group Pnma, 28 atoms in the primitive cell, 13.65 Å³ per atom, 5.77 g/cm³", "Neighbours: Ag1 has 6 O (2 at 2.28, 2 at 2.35 and 2 at 2.62 Å) [AgO₆ octahedron, uneven bonds]. Ag2 has 6 O (4 at 2.27 to 2.46 and 2 at 2.97 Å) [2 more O at 3.14 to 3.20 Å]. Cr has 4 O (1 at 1.65, 2 at 1.66 and 1 at 1.68 Å) [CrO₄ tetrahedron]. O1 has 1 Cr at 1.68 Å and 3 Ag (2 at 2.35 and 1 at 2.38 Å). O2 has 1 Cr at 1.65 Å and 3 Ag (1 at 2.46 and 2 at 2.62 Å). O3 has 1 Cr at 1.66 Å and 3 Ag (1 at 2.27, 1 at 2.28 and 1 at 2.97 Å). The shortest Ag–Cr distance is 3.18 Å and Ag–Ag 3.47 Å.", "DFT ends in this structure both from the starting structure and from a learned potential's guess.", "Formation energy: −1.153 eV per atom, from fcc Ag (space group Fm-3m), antiferromagnetic bcc Cr (space group Im-3m) and O₂ molecules.", "Magnetism: no moments survive from a start with parallel spins.", "Band gap (r²SCAN): 1.41 eV, indirect, from Γ to the zone-boundary point k = (0, 0.5, 0.5). The least direct gap is 1.50 eV, at a point near k = (0, 0, 0.29). Here k is in the reciprocal axes of the conventional cell."]}, "run_times": {"this_calculation": ["The learned potential PET-OMat, first guess at the structure, which DFT may not use (28 atoms): 11 s on 4 vCPUs (AMD EPYC).", "ABINIT, r²SCAN single point, 3 runs (28 atoms): from 13 min (48 k-points) to 14 min (18 k-points, spin-polarised, light settings) on 16 vCPUs, summing to 40 min.", "The learned potential PET-OMat, finite-difference Hessian to precondition DFT's relaxation, 2 runs (28 atoms): 9 to 10 s each on 4 vCPUs (Intel Xeon).", "ABINIT, r²SCAN relaxation, 2 runs (28 atoms, 5 steps): 29 min (18 k-points) and 46 min (12 k-points) on 16 vCPUs (AMD EPYC).", "ABINIT, r²SCAN single point with band energies (28 atoms, 24 k-points, bands at 92 k-points): 20 min on 16 vCPUs (AMD EPYC).", "Together these used 36 vCPU-hours."]}}